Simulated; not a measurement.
{"formula": "RbCuPdS5", "space_group": "P2_1/m", "property": "electric field gradients and quadrupole couplings", "method": {"name": "r²SCAN", "program": "dft", "known_error": "In our tests on 74 crystals, 83 quadrupole couplings of various elements lay typically 10% from the measured ones, and within 25% four times in five, though small ones can be far off."}, "notes": ["The gradients are for atoms at rest. Vzz is the tensor's principal value of largest size. A coupling is the size of eQVzz/h, for the isotope's tabulated quadrupole moment Q (Stone, IAEA, INDC(NDS)-0833, 2021). A site's number counts its element's sites in the structure's order.", "The remaining notes are on the crystal's structure and ground state.", "r²SCAN puts Cu's and Ag's filled d levels too high, so such a compound's gap is typically 0.6 to 1.1 eV too narrow, and can close."], "structure": {"cell": {"a": 6.123, "b": 6.813, "c": 8.709, "beta": 101.57}, "sites": [["Rb", "2e", 0.2308, 0.25, 0.4442], ["Cu", "2e", 0.4155, 0.25, 0.8894], ["Pd", "2a", 0, 0, 0], ["S", "2e", 0.5638, 0.25, 0.1535], ["S", "2e", 0.7822, 0.25, 0.6194], ["S", "2e", 0.7815, 0.25, 0.8536], ["S", "4f", 0.2113, 0.5149, 0.8007]], "relaxed_in": "r²SCAN", "starting_structure": "a guess, made by putting other elements into another crystal's structure, and relaxing or resizing it with learned potentials"}, "values": {"sites": {"Rb": {"Vzz_1e21_V_per_m2": 1.94, "asymmetry": 0.1, "isotope": "87Rb", "quadrupole_coupling_size_MHz": 6.25, "highest_NQR_line_MHz": 3.13}, "Cu": {"Vzz_1e21_V_per_m2": 2.41, "asymmetry": 0.08, "Vzz_axis": "at 83° to its shortest bond (to S)", "isotope": "63Cu", "quadrupole_coupling_size_MHz": 12.8, "highest_NQR_line_MHz": 6.41}, "Pd": {"Vzz_1e21_V_per_m2": null}, "S1": {"Vzz_1e21_V_per_m2": -22.8, "asymmetry": 0.55, "isotope": "33S", "quadrupole_coupling_size_MHz": 38.2, "highest_NQR_line_MHz": 20.0}, "S2": {"Vzz_1e21_V_per_m2": 26.9, "asymmetry": 0.01, "isotope": "33S", "quadrupole_coupling_size_MHz": 45.1, "highest_NQR_line_MHz": 22.6}, "S3": {"Vzz_1e21_V_per_m2": 13.8, "asymmetry": 0.19, "isotope": "33S", "quadrupole_coupling_size_MHz": 23.2, "highest_NQR_line_MHz": 11.7}, "S4": {"Vzz_1e21_V_per_m2": 22.6, "asymmetry": 0.34, "isotope": "33S", "quadrupole_coupling_size_MHz": 37.9, "highest_NQR_line_MHz": 19.3}}}, "ground_state": {"method": "r²SCAN", "program": "dft", "energy_above_hull_meV_per_atom": 0, "magnetic_order": "none"}, "notes_on_the_results": {"notes": ["In 10²¹ V/m², Vzz comes out as −5.45 (asymmetry 0.77) at Pd. That isn't given as a value, since it's what is left of large parts that cancel, on which our codes have disagreed.", "By Löwdin's projections, Cu's d orbitals hold 9.75 electrons, and dxy + dx²−y² − (dxz + dyz)/2 − dz² is −0.04, with z along the axis of Vzz. These counts move charge from anions to cations, so they compare only between sites with like neighbours, and to about 0.03 electron. A positive imbalance makes Vzz more positive, but uneven p orbitals, which aren't counted, often outweigh it."]}, "run_times": {"this_property": ["r²SCAN single point with electric field gradients (16 atoms, 120 k-points): 12 s on 16 vCPUs (Intel Xeon).", "r²SCAN single point (16 atoms, 120 k-points): 17 s on 16 vCPUs (Intel Xeon).", "Together these used 7.7 vCPU-minutes."]}}